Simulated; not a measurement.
{"formula": "NaLiCa2F6", "space_group": "R3", "property": "spin–orbit splittings at the band edges", "method": {"name": "r²SCAN with spin–orbit coupling", "program": "dft", "known_error": "In our tests on 11 semiconductors with no atom heavier than tellurium, r²SCAN's split-off energies were typically 5% under the measured ones (in Carrier and Wei, arXiv:cond-mat/0403409), while its gaps are usually too narrow, and its spin splittings have had only one test against measurement (Sakano et al., arXiv:1205.3005)."}, "notes": ["The bands, and so the gap, were made self-consistent with spin–orbit coupling, with no atom moved.", "The remaining notes are on the crystal's structure and ground state.", "The gap of a halide in r²SCAN is typically 25 to 35% too narrow, by our tests."], "caution": "Some of these results are doubtful; see the notes after them.", "structure": {"cell": {"a": 5.587, "c": 14.753}, "sites": [["Na", "3a", 0, 0, 0], ["Li", "3a", 0, 0, 0.4963], ["Ca", "3a", 0, 0, 0.2862], ["Ca", "3a", 0, 0, 0.7891], ["F", "9b", -0.0069, 0.7107, 0.3962], ["F", "9b", 0.0403, 0.3428, 0.5581]], "relaxed_in": "r²SCAN", "starting_structure": "a calculated one from the Alexandria database"}, "values": {"r²SCAN_gap_without_the_coupling_eV": 7.82, "r²SCAN_gap_with_the_coupling_eV": 7.81, "valence_top_at": "Γ", "conduction_bottom_at": "Γ", "valence_spin_splitting_meV": 0, "valence_spin_splitting_coefficient_α_eV_Å": "under 0.05", "conduction_spin_splitting_meV": 0, "conduction_spin_splitting_coefficient_α_eV_Å": "under 0.05"}, "ground_state": {"method": "r²SCAN", "program": "dft", "energy_above_hull_meV_per_atom": 82, "magnetic_order": "none"}, "notes_on_the_results": {"notes": ["Without the coupling, the valence edge at Γ has three levels within 51 meV. With it, the second pair of levels there lies 41 meV lower than the first, and the third 89 meV lower. The closest fit to one threefold level has a split-off energy of 57 meV. That doesn't count as a value, since without the coupling another level lies only 168 meV beyond them, and may be among those pairs.", "Without the coupling, the conduction edge isn't a threefold level that lies clear of the other bands, so it gets no split-off energy.", "Spins at the valence edge: the band's two branches lie within 1 meV of each other. Near Γ they have no splitting that is linear in k, or one with a coefficient under 0.05 eV Å. The fit gives about 0.017, which is too small to be resolved here.", "Spins at the conduction edge: the band's two branches lie within 1 meV of each other. Near Γ they have no splitting that is linear in k, or one with a coefficient under 0.05 eV Å."]}, "run_times": {"this_property": ["r²SCAN+SOC single point with band energies (10 atoms, 4×4×4 k-mesh, with a search for the band edges over many further k-points): 17 s on 16 vCPUs (Intel Xeon)."]}}